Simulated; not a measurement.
{"formula": "Ag2CuAsSe4", "space_group": "I-4", "property": "plasma frequency and Fermi velocity", "method": {"name": "r²SCAN+rVV10", "program": "The DFT code and BoltzTraP2 26.3.1", "known_error": "In our tests on 28 metals, its plasma frequencies missed the measured ones by 13% in the median and were mostly too high, most of all in the magnets Fe and FeSn, at 1.7 and 2.6 times the measured."}, "notes": ["The remaining notes are on the crystal's structure and ground state.", "r²SCAN+rVV10 puts Cu's and Ag's filled d levels too high, so such a compound's gap is typically 0.6 to 1.1 eV too narrow, and can close."], "caution": "Some of these results are doubtful; see the notes after them.", "structure": {"cell": {"a": 5.952, "c": 10.804}, "sites": [["Ag", "2a", 0, 0, 0], ["Ag", "2c", 0, 0.5, 0.25], ["Cu", "2b", 0, 0, 0.5], ["As", "2d", 0, 0.5, 0.75], ["Se", "8g", 0.2141, 0.2526, 0.6219]], "relaxed_in": "r²SCAN+rVV10", "starting_structure": "a calculated one from the Alexandria database"}, "values": {"plasma_frequency_eV": null, "rms_fermi_velocity_1e5_m_per_s": null, "resistivity_times_mean_free_path_1e-16_ohm_m2": null}, "ground_state": {"method": "r²SCAN+rVV10", "program": "dft", "energy_above_hull_meV_per_atom": 34, "magnetic_order": "none"}, "notes_on_the_results": {"notes": ["BoltzTraP2 interpolated the bands from 1098 irreducible k-points. The sums over the Fermi surface are at 300 K, without spin–orbit coupling. The plasma frequency is Drude's, unscreened. All electrons are taken to have one mean free path λ, which isn't calculated. Correlations that make electrons heavier are left out. The figures below failed a check, so they are only a guide, and aren't given as values.", "The plasma frequency is 0.16 eV in the ab plane and 0.19 along c, with a root mean square of 0.17. The root-mean-square velocity is 2.62 × 10⁵ m/s.", "The resistivity times λ is 5100 × 10⁻¹⁶ Ω m² in the ab plane and 4900 along c, with a harmonic mean of 5000. A product of over 999 isn't given as a value, since it is only rough, and the k-mesh's noise can make it far too low.", "With under 0.02 states per eV and atom at the Fermi level the sums are unsure, since the k-meshes may miss or misjudge such small pockets of carriers. The valence and conduction bands overlap by next to nothing, if at all, so the number of carriers depends strongly on the temperature.", "These figures aren't quite converged: between the two densest k-meshes that were used, the lowest, the middle and the highest plasma frequency differ by 0.00, 0.00 and 0.01 eV, and their root mean square by 4%.", "A plasma frequency under 0.2 eV may be mostly the k-mesh's noise.", "These figures fail our check of the slopes at some points, where the interpolated ones are about 11% too shallow."]}, "run_times": {"this_property": ["r²SCAN+rVV10 single point with band energies (8 atoms, 128 k-points, bands at 67 k-points): 33 s on 4 vCPUs (AMD EPYC).", "r²SCAN+rVV10 single point with band energies, 6 runs (8 atoms, 128 k-points): from 15 s (bands at 150 k-points) to 90 s (bands at 1,098 k-points) on 16 vCPUs, summing to 4.4 min.", "BoltzTraP2, band interpolation and Boltzmann transport, 4 runs (8 atoms, 4 bands): from 3 s (67 irreducible k-points) to 6 s (1,098 irreducible k-points) on 4 vCPUs (Intel Xeon), summing to 16 s.", "Together these used 74 vCPU-minutes."]}}